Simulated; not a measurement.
{"formula": "Ti3In2Al", "space_group": "P4/mmm", "property": "altermagnetism and spin splitting", "method": {"name": "r²SCAN", "program": "dft", "known_error": "Its classing of a given order agreed with a second analysis for all 137 antiferromagnets in our tests, so it is as sure as the calculated order and structure."}, "notes": ["The remaining notes are on the crystal's structure and ground state.", "r²SCAN can give a metal moments that are too large, or that the real one lacks, and can choose the wrong order."], "caution": "The crystal's structure or ground state is in some doubt; see the notes after the results.", "values": {"is_altermagnet": false, "largest_spin_moment_within_a_sphere_μB": 1.06}, "structure": {"cell": {"a": 2.932, "c": 12.635}, "sites": [["Ti", "1a", 0, 0, 0], ["Ti", "2g", 0, 0, 0.3502], ["In", "2h", 0.5, 0.5, 0.1747], ["Al", "1d", 0.5, 0.5, 0.5]], "relaxed_in": "r²SCAN", "starting_structure": "a calculated one from the Alexandria database"}, "ground_state": {"method": "r²SCAN", "program": "dft", "energy_above_hull_meV_per_atom": 3, "magnetic_order": "antiferromagnetic", "kind_of_order_is_decided_in_this_method": false}, "notes_on_the_results": {"notes": ["In the calculated order, spins are parallel out to 12.44 Å, and opposed in all of the Ti1–Ti1 pairs at 12.64 Å and in all at 12.97 Å. An element's sites are numbered as they come in the structure. The real crystal's pattern can be another.", "It isn't an altermagnet, since a translation takes one spin's atoms to the other's, which makes the two spins' bands the same at every k-point. None of the orders that were searched is one.", "The remaining notes are on the crystal's structure and ground state.", "The magnetic order is undecided, since the lowest states are too close to rank with confidence."]}}